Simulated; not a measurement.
{"step": "Ru(Cp)* → Ru* + (Cp)*", "abbreviations": {"Cp": "cyclopentadienyl, C5H5"}, "face": "CsCl-type RuSi(110)", "about": "Part of a network of reactions for the thermal atomic layer deposition of RuSi on itself. The slab was cut from the crystal at rev-vdW-DF2's lattice (a = 2.931 Å), and is 6.3 Å thick, with its lowest 50% of atoms held and Ru and Si outermost. In rev-vdW-DF2 it had the lowest surface energy of 8 endings of 5 low-index faces that aren't polar, each in its smallest cell, at chemical potentials midway between those of the film's equilibria with its two neighbouring solids. In rev-vdW-DF2's tests of this slab with Cl, CO and an adatom, a finer k-mesh than the energies' moved an energy of adsorption by up to 0.03 eV (1.5%), a wider cell (where the site was the same) by 0.02 eV (1.1%), and more held layers by 0.04 eV (2.2%), where the percentages are of those energies' mean size. The film is taken to be this form of the crystal, though it may grow in another, or be amorphous.", "method": "Plane-wave PAW DFT in our DFT code. rev-vdW-DF2 made the structures and vibrations, from starts that learned potentials proposed, and r²SCAN+rVV10, optB88-vdW and RPBE are single points on those structures. optB88-vdW is close kin to rev-vdW-DF2, so their agreement shows little, and RPBE has no dispersion, so it binds large fragments too weakly. A star marks what is adsorbed. Each fragment is alone in its cell on a clean face, where a film that grows is crowded and rough. Energies are electronic, with no zero-point energy unless they say so. The slab is Ru32Si32, with its lowest 32 atoms held, in a cell of 0.97 nm² by 22.5 Å, with a dipole correction. Its k-mesh is 2×2 shifted for structures and 3×3 for energies, which are extrapolated from a Gaussian smearing of 0.2 eV. Each energy had a search for lower electronic states. rev-vdW-DF2's also tested for a magnet, and the other methods have spin only where it found one. Wavenumbers are with the slab held still, so by the reduced mass the stretch of a bond to one of its atoms is too low, by up to about half where that atom is much the lighter. Reactants and products are each at their lowest found, and apart, from runs that aren't among those timed here. Atoms count as bonded within 1.22 times the sum of their covalent radii plus 0.1 Å, and hollows of different stacking aren't told apart.", "search": "The learned potential PET-MAD began 32 scans, and refined the lowest, which it also tried at 24 other places. Another learned potential climbed from 32 copies of the lowest tops. DFT tried 1 of the lowest paths, and a lower one may exist. Moves between sites and conformers are taken to be faster than the step. One calculator jumped between all these structures, which is the likely cause of any warning on its trajectory's energy.", "known_errors": ["Against 15 barriers of small molecules on Ru, Rh, Ir and NiAl, derived from measurements (three are those of functionals that match molecular beams, one of them RPBE), the mean absolute error was 0.41 eV (46% of the mean size) in rev-vdW-DF2, 0.50 (55%) in r²SCAN+rVV10, 0.35 (39%) in optB88-vdW and 0.16 (18%) in RPBE. On average rev-vdW-DF2 put the 7 from the gas 0.56 eV (77%) too low, the 5 splittings on the surface 0.29 eV (31%) too low and the 3 recombinations 0.28 eV (22%) too high. In rev-vdW-DF2, 29 differences between them of over 0.2 eV (0.87 on average) were 58% off, and 86% had the right sign. So rev-vdW-DF2 missed our pass mark (0.2 eV and 25%, with differences under 50% off and 85% right in sign). RPBE met it. Trends between faces are barely tested. No measured case had a halogen, a precursor or a large ligand, or was on Mo or a silicide.", "In all 26 whole reactions that were checked against tabulated enthalpies (of metal halides, carbonyls and RuO₄), all four methods put the way from the gaseous precursor to the film too far uphill, by a mean 1.6 to 1.9 eV a molecule (47% to 57% of the mean size). Their spread doesn't show this error, and how it's shared among the steps is unknown.", "A random 162 steps were searched again on PET-MAD alone, about three times as hard and from another seed. In rev-vdW-DF2 its top was over 0.1 eV lower (about 14% of a typical barrier) in 24, and that much higher in 11. Only 10 of the lower ones were converged saddles that lead to the products, and those were at most 0.5 eV lower.", "As a test of the program alone, VASP made r²SCAN+rVV10 single points on the same structures for 1099 steps of smaller fragments without spin. Its barriers differed from our DFT code's by a mean 0.004 eV (0.6% of their mean size), and by at most 0.03."], "outcome": "The top is a saddle that was converged on DFT's forces, with a negative curvature along its mode. DFT relaxations from its two sides gave the structures before and after it. Those could stop at 0.05 eV/Å, so either may be a shelf and no true minimum.", "top_above_the_reactants_eV": {"rev-vdW-DF2": 1.92, "r²SCAN+rVV10": 1.93, "optB88-vdW": 1.86, "RPBE": 2.21, "range": "0.35 eV, 18% of their mean size (0.07 eV without RPBE)"}, "reaction_energy_eV": {"rev-vdW-DF2": 1.6, "r²SCAN+rVV10": 1.57, "optB88-vdW": 1.63, "RPBE": 2.01, "range": "0.44 eV, 26% of their mean size (0.06 eV without RPBE)", "signs": "agree"}, "rates": {"about": "By transition-state theory, at kT/h over the highest in free energy of the top and the two sides, with no tunnelling, diffusion or count of equivalent paths. Where two fragments meet, a constant is per site, and is to be multiplied by both coverages. The adsorbate's atoms vibrate harmonically on a rigid slab, with imaginary modes and those under 50 cm⁻¹ raised to that, which understates the entropy of what is loosely bound.", "°C": [200, 300, 400], "forward": {"rev-vdW-DF2_zero_point_change_to_the_top_eV": -0.08, "rev-vdW-DF2_prefactor_over_the_top_at_300_°C_per_s": "2.0e+12", "log10_rate_constant_per_s": {"rev-vdW-DF2": [-7.3, -3.8, -1.4], "r²SCAN+rVV10": [-7.5, -4.0, -1.5], "optB88-vdW": [-6.7, -3.3, -1.0], "RPBE": [-10.4, -6.4, -3.6], "range": [3.7, 3.1, 2.6], "range_without_RPBE": [0.8, 0.7, 0.5]}}, "backward": {"rev-vdW-DF2_zero_point_change_to_the_top_eV": -0.05, "rev-vdW-DF2_prefactor_over_the_top_at_300_°C_per_s": "2.5e+13", "log10_rate_constant_per_s": {"rev-vdW-DF2": [10.5, 11.1, 11.4], "r²SCAN+rVV10": [10.1, 10.7, 11.2], "optB88-vdW": [11.5, 11.9, 12.1], "RPBE": [11.7, 12.1, 12.3], "range": [1.6, 1.4, 1.1], "range_without_RPBE": [1.4, 1.2, 0.9]}}}, "in_rev-vdW-DF2": {"apart": {"Ru(Cp)*": "Ru to 2 Ru and 2 Si", "Ru*": "Ru to 2 Ru and 2 Si", "(Cp)*": "C to 1 Ru (×4); C to 1 Si"}, "along_the_path": {"before": {"eV_against_the_top_on_the_structures_mesh": -1.96, "parting_Ru1–C6_Å": 2.21, "bonded": "Ru to 2 Ru and 2 Si"}, "top": {"eV_against_the_top_on_the_structures_mesh": 0.0, "parting_Ru1–C6_Å": 2.81, "bonded": "Ru to 2 Ru and 2 Si; C to 1 Ru"}, "after": {"eV_against_the_top_on_the_structures_mesh": -0.15, "parting_Ru1–C6_Å": 3.58, "bonded": "Ru to 2 Ru and 2 Si; C to 1 Ru (×2)"}}, "at_the_top": {"bonds_to_the_slab_Å": {"Ru1–Si(s)": [2.23, 2.31], "Ru1–Ru(s)": [2.54, 2.8], "C8–Ru(s)": [2.31]}, "own_bonds_Å": {"C2–C4": 1.41, "C4–C6": 1.41, "C6–C8": 1.45, "C2–C10": 1.42, "C8–C10": 1.47}, "bader_charge_e": -0.86, "bader_charges_e": {"Ru1": -0.59, "C2": -0.06, "C4": -0.04, "C6": -0.09, "C8": -0.13, "C10": -0.14}, "work_function_eV": {"clean": 5.14, "with_it": 4.48}, "d_band_centre_of_the_bonded_atoms_when_clean_eV": -1.33, "moment_of_the_cell_μB": 0.77, "largest_move_of_a_slab_atom_Å": 0.29, "wavenumbers_cm-1": "53i 77 84 107 133 150 188 197 254 572 591 642 733 756 772 802 823 867 947 987 1017 1052 1083 1218 1280 1315 1391 1409 2924 2986 3067 3116 3130", "structure_Å": "Ru1 0.00 0.00 1.50; C2 -2.40 -3.82 2.83; H3 -3.41 -4.18 3.00; C4 -1.92 -2.53 3.13; H5 -2.52 -1.72 3.56; C6 -0.57 -2.45 2.77; H7 0.16 -1.68 3.10; C8 -0.16 -3.71 2.18; H9 0.84 -4.11 2.36; C10 -1.34 -4.59 2.27; H11 -1.27 -5.68 2.32; Si(s) 0.89 1.65 0.15; Si(s) -1.10 -1.12 -0.07; Ru(s) 1.73 -0.93 -0.11; Ru(s) -1.75 1.45 -0.13; Ru(s) -0.04 -3.37 -0.09"}}, "run_times": ["a search for a fragment's poses with the learned potential PET-MAD (75 atoms): 418 s on 16 vCPUs (AMD EPYC).", "a search for a step's saddles with the learned potential PET-MAD (75 atoms): 1,254 s on 16 vCPUs (AMD EPYC).", "rev-vdW-DF2 search for a saddle and its ends in our DFT code, with the learned potential PET-MAD choosing the steps (75 atoms): 815 s on 16 vCPUs (AMD EPYC).", "rev-vdW-DF2 relaxation of a slab in our DFT code (64 atoms): 22 s on 16 vCPUs (AMD EPYC).", "rev-vdW-DF2 single point on a slab in our DFT code, with a search for lower electronic states, 3 runs (64 to 75 atoms): 13 to 205 s each on 16 vCPUs (AMD EPYC).", "r²SCAN+rVV10 single point on a slab in our DFT code, with a search for lower electronic states, 2 runs (64 to 75 atoms): 57 to 331 s each on 16 vCPUs (AMD EPYC, Intel Xeon).", "optB88-vdW single point on a slab in our DFT code, with a search for lower electronic states, 2 runs (64 to 75 atoms): 25 to 182 s each on 16 vCPUs (AMD EPYC).", "RPBE single point on a slab in our DFT code, with a search for lower electronic states, 2 runs (64 to 75 atoms): 15 to 191 s each on 16 vCPUs (AMD EPYC).", "searches for saddles and their ends with a learned potential, and not DFT (75 atoms): 33 s on one shared H100.", "rev-vdW-DF2 force constants of an adsorbate by finite differences in our DFT code, 2 runs (75 atoms): 850 to 983 s each on 16 vCPUs (Intel Xeon)."]}